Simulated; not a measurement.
{"formula": "FeNi4Pt4", "space_group": "I4/mmm", "property": "optical response and colour of a metal", "method": {"name": "r²SCAN", "program": "dft", "known_error": "In our tests on 21 metals, its reflectance near 633 nm missed the measured one by 4 percentage points in the median, but by 19 to 28 in copper, TiN and AuAl₂, and in an earlier test by 38 in VN."}, "notes": ["The spectrum is that of independent particles, without local fields or spin–orbit coupling. The free electrons' damping isn't calculated, but taken as 0.1 eV. The transitions between bands are smeared by 0.1 eV, and their lifetimes, which would smooth peaks and dips, are left out.", "A reflectance is a flat surface's at normal incidence, and the colour is that of its mirror reflection in daylight. They and ε are means over polarisations. The film is free-standing and has that mean ε, and the sunlight is AM1.5G. The sphere is far smaller than the wavelength, and a value for a range is a mean over photon energy.", "These are the figures of the magnetic order that is given, and can change much with that order. The plasma energy and colour can be far off if the moments are false.", "The lowest plasmon is taken as the first energy at which ε₁ rises through zero with an ε₂ under 2, or under 5 if that zero is sharp.", "The remaining notes are on the crystal's structure and ground state.", "r²SCAN can give a metal moments that are too large, or that the real one lacks, and can choose the wrong order."], "values": {"unscreened_plasma_energy_of_free_electrons_eV": 5.97, "polarisation_of_plasmon_and_onset": "none, as they are those of the mean ε", "lowest_plasmon_eV": null, "interband_onset_eV": null, "reflectance_percent": {"450 nm": 66, "550 nm": 69, "633 nm": 71, "650 nm": 71}, "permittivity_at_633_nm": {"ε1": -16, "ε2": 28}, "interband_ε2": {"0.5 eV": 75, "0.75 eV": 46, "1 eV": 46, "1.25 eV": 41, "1.5 eV": 41, "2 eV": 26, "3 eV": 12, "5 eV": 5.4}, "plasmonic_quality_−ε1/ε2_at_633_nm": 0.58, "colour_CIELAB": {"L*": 87, "a*": 0, "b*": 3, "C*": 3}, "sunlight_absorbed_by_an_opaque_piece_percent": 29, "daylight_through_a_10_nm_film_percent": 16, "width_of_hyperbolic_range_eV": 0.0, "absorption_of_a_small_sphere_in_water_um2_per_um3": {"400 to 700 nm": 13, "700 to 1350 nm": 3.2}, "mean_interband_ε2_from_800_to_2500_nm": 46}, "structure": {"cell": {"a": 7.868, "c": 3.775}, "sites": [["Fe", "2a", 0, 0, 0], ["Ni", "8h", 0.3389, 0.3389, 0], ["Pt", "8i", 0.3198, 0, 0]], "relaxed_in": "r²SCAN", "starting_structure": "a calculated one from the Alexandria database"}, "ground_state": {"method": "r²SCAN", "program": "dft", "energy_above_hull_meV_per_atom": 0, "magnetic_order": "ferromagnetic"}, "notes_on_the_results": {"notes": ["The free electrons' plasma energy is 5.97 eV (5.9 across c and 6.0 along c). The mean ε₁ first rises through zero at 8.88 eV, but with an ε₂ of 3.1 that is too damped to count as a plasmon. With such a loss a zero counts only if its width is under a fifth of its energy, and this one's width is 8.73 eV. The mean ε has no plasmon up to 24 eV.", "The mean ε₂ of the transitions between bands is already over 1 at 0.3 eV, the lowest energy that is looked at, so no onset is given.", "The absorption of a small sphere of it in water has no strong, clear peak between 0.5 and 5 eV, but rises to 98 μm² per μm³ by 5 eV. The sphere's plasmon needs ε₁ near −3.5 and a small ε₂.", "From 6.67 eV to 7.21 eV, ε₁ is negative for one polarisation and positive for another. But to count as hyperbolic it has to be larger in size than ε₂ in both, and no such range is 0.05 eV wide. Within that stretch it comes nearest at 6.97 eV, where ε is −0.19 + 4.5i across c and 0.18 + 4.5i along c."]}, "run_times": {"this_property": ["r²SCAN single point with independent-particle optics (9 atoms, 1,029 k-points, 169 bands, k·p interpolation between the k-points, spin-polarised): 97 s on 16 vCPUs (AMD EPYC)."]}}